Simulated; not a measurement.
{"formula": "CaV0.125Ti0.875O3", "space_group": "Pnma", "property": "random alloy", "of": {"alloy": "CaV1-xTixO3", "x": 0.875}, "method": {"name": "r²SCAN+U (U = 1.4 eV on Ti and 1 eV on V) on a special quasirandom cell of 80 atoms, at 0 K and without the entropy of mixing; the gap is HSE06's without spin–orbit coupling, from that cell's highest filled level to its lowest empty one", "program": "The DFT code, and icet 4.0 for the arrangement", "known_error": "In our tests on seven magnetic oxides of Ti or V, HSE06's gap was 0.9 to 2.2 eV wider than the measured one."}, "notes": ["The gap is that of one small arrangement, whose outermost levels may lie on a few atoms, so it can differ in a larger cell.", "In our tests two codes' mixing energies differed by up to 1.3 meV per atom, which here would be 0.06 eV in the interaction parameter.", "HSE06 can hold up the moments of an open d shell, and open a false gap in a compound that is really a metal, or make a real gap far too wide.", "r²SCAN+U can choose the wrong magnetic order for an end member, or give one to a crystal that really has none.", "The cell holds only 2 V atoms, so it is a rough stand-in for a random alloy.", "The distances are means over each shared site's 6 nearest atoms.", "The formation energy is relative to fcc Ca, Ti's fitted energy, V's fitted energy and O₂'s fitted energy."], "caution": "Some of these results are doubtful; see the notes after them.", "values": {"band_gap_eV": 2.5, "mixing_energy_meV_per_atom": 2.0, "interaction_parameter_eV_per_shared_site": 0.09, "formation_energy_eV_per_atom": -3.389, "net_spin_moment_μB_per_atom": 0.0, "mean_sizes_of_spin_moments_in_atomic_spheres_μB": {"V": 0.76}, "density_g_per_cm3": 4.07, "volume_Å3_per_atom": 11.13, "volume_above_vegards_law_percent": 0.1, "mean_nearest_neighbour_distances_Å": {"V–O": 1.94, "Ti–O": 1.96}}, "structure": {"cell": {"a": 5.44, "b": 7.632, "c": 5.36}, "sites": [["Ca", "4c", 0.0415, 0.25, 0.4917], [{"V": 0.125, "Ti": 0.875}, "4a", 0, 0, 0], ["O", "4c", 0.4806, 0.25, 0.5766], ["O", "8d", 0.2111, 0.5401, 0.7076]], "relaxed_in": "r²SCAN+U", "starting_structure": "one between the relaxed CaVO3 and CaTiO3, both begun in the structure of CaVO3, which is a calculated one from the Materials Project"}, "ground_state": {"method": "r²SCAN+U", "program": "dft", "energy_above_hull_meV_per_atom": 2}, "notes_on_the_results": {"notes": ["The cell's spins were started in the antiferromagnetic order that was found for CaVO3, with its ions' orbitals filled as in the end members. No other start was tried, so a lower state may exist, and a real alloy's spins may be disordered. The mixing energy is taken from each end member's own lowest state, which for CaTiO3 has no moments.", "The search for the arrangement kept half of the Ti atoms on the sites of each direction of spin, as a random alloy has them on average.", "A U can give moments to a compound with one d electron that really has none, as it does the metal SrVO₃, and VO₂, whose ions really pair. An end member here has similarly small moments, so the alloy's values may share that doubt.", "The structure is the supercell's average, in CaVO3's symmetry, and the atoms lie up to 0.08 Å from its sites. A learned potential took the relaxation's first steps, and DFT finished it."]}, "run_times": {"this_property": ["r²SCAN+U single point, 5 runs (20 atoms): from 13 s (150 k-points, light settings) to 21 s (36 k-points, spin-polarised) on 4 vCPUs (AMD EPYC), summing to 77 s.", "r²SCAN+U single point, 23 runs (spin-polarised): from 10 s (20 atoms, 192 k-points, light settings) to 12 min (80 atoms, 48 k-points) on 16 vCPUs, summing to 22 min.", "r²SCAN+U search for the lowest filling of the orbitals, 2 runs (20 atoms, 18 k-points, spin-polarised, light settings): 15 s to 5.1 min each on 4 vCPUs (AMD EPYC).", "r²SCAN+U relaxation, 3 runs (spin-polarised): from 18 s (20 atoms, 96 k-points, 10 steps) to 7.9 min (80 atoms, 3×3×3 k-mesh, 4 steps) on 16 vCPUs, summing to 8.9 min.", "r²SCAN+U single point with band energies, 5 runs (spin-polarised): from 16 s (20 atoms, 200 k-points, bands at 10 k-points) to 15 min (80 atoms, 48 k-points, bands at 36 k-points) on 16 vCPUs, summing to 26 min.", "The learned potential PET-MAD, first guess at the structure, which DFT may not use (20 atoms): 13 s on 4 vCPUs (AMD EPYC).", "r²SCAN+U single point, 2 runs (20 atoms): 33 s (36 k-points, spin-polarised) and 49 s (200 k-points) on 4 vCPUs (Intel Xeon).", "r²SCAN+U relaxation (20 atoms, 36 k-points, 5 steps): 31 s on 4 vCPUs (Intel Xeon).", "r²SCAN+U single point with band energies, 2 runs (20 atoms, 200 k-points): 17 s (bands at 72 k-points) and 21 s (bands at 36 k-points) on 16 vCPUs (Intel Xeon).", "The learned potential PET-OMat, relaxations of the shaken end members, with the choice of their supercell (80 atoms): 48 s on 4 vCPUs (AMD EPYC).", "icet and the learned potential PET-OMat, search for a special quasirandom structure, and its relaxation to start DFT from, 2 runs (80 atoms): 52 to 65 s each on 4 vCPUs (AMD EPYC).", "r²SCAN+U relaxation, unconverged (80 atoms, 3×3×3 k-mesh, spin-polarised, 6 steps): 24 min on 16 vCPUs (Intel Xeon).", "HSE06 single point with band energies (80 atoms, 8 k-points, bands at 2 k-points, spin-polarised): 15 min on 32 vCPUs (Intel Xeon).", "Together these used 30 vCPU-hours.", "Its runs, timed or not, include those on its pure end members."]}}